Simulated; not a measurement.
{"formula": "C5H5N5O5", "space_group": "C2/c", "property": "orbital make-up of the electronic states", "method": {"name": "r²SCAN+rVV10, with Löwdin's projections of the states", "program": "our DFT code", "known_error": "In our tests on 61 crystals, our DFT code and VASP agreed within 0.05 eV on a centre and 1 point on a share nine times in ten, but another choice of orbitals often changes a share by 10 to 60% of itself, and typically moves a centre by 0.1 eV, or by 0.3 for an early metal's d and 0.7 for a metal's p."}, "notes": ["Our DFT code projects the states on free atoms' orbitals, made orthogonal by Löwdin's method, and our own script averages over energy, so counts and shares are approximate.", "A shell's centre is the mean energy of the middle 80% of its filled states, over all its element's atoms, and its marks are the means around their 10% and 90% points. Its count includes its share of the bonds, so a formally empty shell has one too.", "Energies are from the valence-band top, and states are counted down to −12 eV. A shell may have gaps between its marks, so its centre is a mean and needn't be a level. Weight in a distant band can pull a mark far out, and the centre too.", "The shares of the highest filled and the lowest empty state are means over any states that are degenerate with them. Those within 0.3 eV can differ, since a flatter band nearby can outweigh that state.", "The rest of the states lies in shells that aren't named, such as most elements' outer s, or in no orbital, as between the atoms."], "caution": "Some of these results are doubtful; see the notes after them.", "structure": {"cell": {"a": 14.058, "b": 7.253, "c": 7.407, "beta": 109.36}, "sites": [["C", "4e", 0, 0.1677, 0.25], ["C", "8f", 0.0726, 0.2633, 0.391], ["C", "8f", 0.0757, 0.4593, 0.3887], ["H", "4e", 0, 0.0186, 0.25], ["H", "8f", 0.1307, 0.2921, 0.9787], ["H", "8f", 0.2005, 0.4787, 0.1145], ["O", "4e", 0, 0.7289, 0.25], ["O", "8f", 0.136, 0.0068, 0.0429], ["O", "8f", 0.2105, 0.2476, 0.6635], ["N", "4e", 0, 0.5484, 0.25], ["N", "8f", 0.1418, 0.4291, 0.0059], ["N", "8f", 0.1435, 0.1619, 0.5399]], "relaxed_in": "r²SCAN+rVV10", "starting_structure": "a measured one from the Crystallography Open Database"}, "values": {"filled_shells": {"C 2p": {"electrons_per_atom": 2.4, "centre_eV": -6.34, "lower_mark_eV": -10.8, "upper_mark_eV": -1.6}, "H 1s": {"electrons_per_atom": 0.5, "centre_eV": -8.01, "lower_mark_eV": -10.4, "upper_mark_eV": -5.3}, "O 2p": {"electrons_per_atom": 4.4, "centre_eV": -3.82, "lower_mark_eV": -8.8, "upper_mark_eV": -1.1}, "N 2p": {"electrons_per_atom": 2.8, "centre_eV": -7.07, "lower_mark_eV": -9.8, "upper_mark_eV": -1.9}}, "shares_within_0.3_eV_of_the_valence_band_top_percent": {"O 2p": 52, "N 2p": 31, "C 2p": 15, "the rest": 2}, "shares_within_0.3_eV_of_the_conduction_band_bottom_percent": {"O 2p": 45, "N 2p": 29, "C 2p": 22, "the rest": 3}, "shares_of_the_highest_filled_state_percent": {"O 2p": 52, "N 2p": 37, "C 2p": 9, "the rest": 2}, "shares_of_the_lowest_empty_state_percent": {"O 2p": 45, "N 2p": 28, "C 2p": 24, "the rest": 2}}, "ground_state": {"method": "r²SCAN+rVV10", "program": "our DFT code", "energy_above_hull_meV_per_atom": 517, "magnetic_order": "none"}, "notes_on_the_results": {"notes": ["What a shell has below the lowest energy that is counted, as in the 2s bands of N, O and F, is left out, so its count can be short. That limit may run through a band here, so the marks and centres of C 2p and H 1s may depend on it.", "The remaining notes are on the crystal's structure and ground state.", "Its volume ends 6% smaller than in the measured structure from which it began. The calculation leaves out thermal and zero-point expansion.", "The crystal lies 517 meV per atom above another structure of this formula, a measured one (COD 4002212) in space group C2/c too, made of separate C₃H₃O₃N₃ molecules.", "In our tests on crystals of molecules, so narrow a gap in r²SCAN+rVV10 was typically 25 to 40% narrower than HSE06's, which may itself be too narrow."]}, "run_times": {"this_property": ["Our DFT code, r²SCAN+rVV10 single point with density of states (40 atoms, 4×4×4 k-mesh, 648-point k-mesh for the density of states): 1.7 min on 16 vCPUs (Intel Xeon)."]}}